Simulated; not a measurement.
{"formula": "Sr2MnZrSe5", "space_group": "Cmc2_1", "property": "refractive index and optical absorption", "method": {"name": "r²SCAN+rVV10 by independent particles, moved to HSE06's gap, without excitons, local fields, phonons or spin–orbit coupling", "program": "dft", "known_error": "We have no test on magnets, and in our tests on 54 other crystals with direct gaps over 1.2 eV, it missed the refractive index measured below the gap by 3% on average."}, "notes": ["In a magnet one shift for all transitions is crude, and those within an ion's own shell, which colour many such crystals, are missing.", "The onsets share the error of HSE06's gap. In our tests on eight chalcogenides of divalent manganese, HSE06 missed the measured gap by 0.3 eV on average, and was about 1 eV too narrow in the one oxide.", "The remaining notes are on the crystal's structure and ground state.", "Without a U, the gap in r²SCAN+rVV10 of a compound with moments on an open d shell can be several times too narrow.", "r²SCAN+rVV10 can choose the wrong magnetic order, or give one to a crystal that really has none."], "caution": "Some of these results are doubtful; see the notes after them.", "values": {"refractive_index_at_long_wavelengths": 2.7, "electronic_permittivity": 7.32, "refractive_index_at_589_nm": 3.25, "refractive_index_at_589_nm_by_polarisation": {"along a": 3.32, "along b": 3.41, "along c": 3.03}, "birefringence_at_long_wavelengths": 0.153, "birefringence_at_589_nm": 0.389, "abbe_number": null, "onset_of_direct_absorption_at_1_per_μm_eV": 1.56, "onset_above_band_gap_eV": 0.32, "onset_of_direct_absorption_at_10_per_μm_eV": 2.24, "direct_absorption_at_589_nm_per_μm": 2.9, "efficiency_of_an_ideal_solar_cell_0.5_μm_thick_by_direct_absorption_percent": 23.0}, "structure": {"cell": {"a": 4.069, "b": 17.805, "c": 12.866}, "sites": [["Sr", "4a", 0, 0.1062, 0], ["Sr", "4a", 0, 0.1257, 0.365], ["Mn", "4a", 0, 0.4404, 0.2364], ["Zr", "4a", 0, 0.2098, 0.6571], ["Se", "4a", 0, 0.0594, 0.6255], ["Se", "4a", 0, 0.2826, 0.0155], ["Se", "4a", 0, 0.3028, 0.3023], ["Se", "4a", 0, 0.3575, 0.6768], ["Se", "4a", 0, 0.5017, 0.4056]], "relaxed_in": "r²SCAN+rVV10", "starting_structure": "a calculated one from the Alexandria database"}, "ground_state": {"method": "r²SCAN+rVV10", "program": "dft", "energy_above_hull_meV_per_atom": 22, "magnetic_order": "antiferromagnetic"}, "notes_on_the_results": {"notes": ["Every transition is moved up by 0.48 eV, which makes the least direct gap 1.29 eV, as in HSE06. The band gap in HSE06 is 1.24 eV, and without phonons nothing is absorbed between the two.", "The transition across r²SCAN+rVV10's least direct gap is weak: its Kane energy 2|p|²/m is 0.01 eV, as a mean over polarisations (0.00 along a, 0.04 along b and 0.00 along c). The first transition at that point whose mean Kane energy is 1 eV or more lies 1.43 eV higher.", "Some polarisation reaches 1 per μm at 1.49 eV, and at 1.92 eV all of them do, a spread of 0.43 eV. By axis, it is first reached at 1.49 eV along a, 1.92 eV along b and 1.60 eV along c.", "Up to 8 eV, the mean ε₂, smoothed by 0.1 eV, has peaks of 6.3 at 3.5 eV, 7.6 at 5.7 eV and 7.3 at 7.3 eV.", "Light of 589 nm lies above the direct gap, so the index there is the real part of a complex one, which we haven't tested and which can change fast with the wavelength. The mean index rises by 0.1805 from 656 to 486 nm, for an Abbe number of 12.5, which doesn't count, since the crystal absorbs at or near those wavelengths.", "Sunlight (AM1.5G) offers 38.2 mA/cm² above the band gap of 1.24 eV, of which a film 500 nm thick on a mirror, with no reflection at its front, absorbs 26.8 by direct transitions. With only the radiative loss of a perfect absorber with that gap, a film's efficiency would be 23.0%."]}, "run_times": {"this_property": ["HSE06 single point with band energies (36 atoms, 6 k-points, bands at 6 k-points, spin-polarised): 2.2 min on 32 vCPUs (AMD EPYC).", "PBEsol+U single point (36 atoms, 4 k-points, spin-polarised): 34 s on 4 vCPUs (AMD EPYC).", "HSE06 single point (36 atoms, 6 k-points, spin-polarised): 71 s on 32 vCPUs (AMD EPYC).", "r²SCAN+rVV10 single point with independent-particle optics (36 atoms, 48 k-points, 24-point k-mesh for the optics, 502 bands, k·p interpolation between the k-points, spin-polarised): 6.8 min on 16 vCPUs (AMD EPYC).", "r²SCAN+rVV10 single point with independent-particle optics (36 atoms, 48 k-points, 1 k-point for the optics, 134 empty bands, spin-polarised): 7.0 min on 16 vCPUs (AMD EPYC).", "Together these used 5.5 vCPU-hours."]}}